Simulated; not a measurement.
{"formula": "TiTa4W3", "space_group": "Pmmm", "property": "surface energy and work function", "of": {"face": "(0 1 1)", "terminations": ["TaW, with TaW at 1.00 Å and TaW at 2.00 Å beneath it as cut", "TiTa, with TaW at 1.05 Å beneath it as cut"]}, "method": {"name": "r²SCAN on a slab", "program": "dft", "known_error": "In our r²SCAN tests, work functions were 0.2 eV too low on average and up to 0.7 (37 faces of 16 crystals), and five elements' mean surface energies within 21% of measurement; compounds' are untested."}, "notes": ["The surface stress is rough: in our test on one face of a metal, it went from 0.8 to 1.9 N/m with the mesh and the thickness.", "The cut breaks 24.1 Ta–W (2.80 to 2.84 Å), 12.1 Ta–Ta (3.20 to 3.28 Å), 12.1 Ti–Ta (2.80 to 2.85 Å), 6.0 Ti–W (3.21 Å) and 6.0 W–W (3.27 Å) bonds per nm², for the two new faces together.", "The slab's two sides differ, so its energy and stress are their means, and any pair of numbers is in the order of the terminations.", "The slab is bare and stoichiometric. A learned potential (PET-OMat) chose its cut and starting positions, from which r²SCAN relaxed it, with its middle held. A reconstruction may have been missed, and no other thickness was tried.", "The values leave out spin–orbit coupling."], "structure": {"cell": {"a": 3.232, "b": 4.577, "c": 9.171}, "sites": [["Ti", "1a", 0, 0, 0], ["Ta", "1f", 0.5, 0.5, 0], ["Ta", "1h", 0.5, 0.5, 0.5], ["Ta", "2s", 0.5, 0, 0.2563], ["W", "1c", 0, 0, 0.5], ["W", "2r", 0, 0.5, 0.2453]], "relaxed_in": "r²SCAN", "starting_structure": "a calculated one from the Alexandria database", "slab": {"atoms": 24, "thickness_A": 12.3, "surface_cell": {"a": 3.23, "b": 10.25, "gamma": 90.0}}}, "values": {"mean_surface_energy_J_per_m2": 3.06, "work_function_eV": [3.96, 3.58], "mean_tensile_surface_stress_averaged_over_directions_N_per_m": 2.5, "outer_atoms_move_out_from_slab_middle_A": [{"W": -0.24, "Ta": -0.18}, {"Ti": -0.1, "Ta": -0.22}]}, "ground_state": {"method": "r²SCAN", "program": "dft", "energy_above_hull_meV_per_atom": 22, "magnetic_order": "none"}, "notes_on_the_results": {"notes": ["Another cut of this face gives 3.1 J/m², as the mean of its two sides."]}, "run_times": {"this_property": ["The learned potential PET-OMat, first guess at the structure, which DFT may not use (8 atoms): 9 s on 4 vCPUs (Intel Xeon).", "The learned potential PET-OMat, screening and relaxations of candidate slabs, 3 runs (at most 112 atoms): from 21 s (1 face) to 2.1 min (12 faces) on 16 vCPUs (AMD EPYC), summing to 3.0 min.", "r²SCAN relaxation in a fixed cell, 2 runs (cell with vacuum, 5 steps): 1.7 min (16 atoms, 96 k-points) and 2.0 min (24 atoms, 48 k-points) on 4 vCPUs (Intel Xeon 6975P-C).", "r²SCAN relaxation in a fixed cell (24 atoms, 48 k-points, cell with vacuum, 7 steps): 6 s on one H100 GPU.", "r²SCAN single point, 6 runs: from 43 s (8 atoms, 1,530 k-points) to 4.8 min (24 atoms, 102 k-points, cell with vacuum) on 4 vCPUs (Intel Xeon), summing to 12 min.", "r²SCAN relaxation in a fixed cell (48 atoms, 24 k-points, cell with vacuum, 6 steps): 4.6 min on 16 vCPUs (Intel Xeon).", "r²SCAN single point, 2 runs: 25 s (16 atoms, 816 k-points) and 71 s (48 atoms, 51 k-points, cell with vacuum) on 16 vCPUs (AMD EPYC).", "Together these used 3.5 vCPU-hours and 6 s of an H100.", "These runs were for 4 cuts of its faces together."]}}